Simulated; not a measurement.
{"formula": "MoNi5Zn4", "space_group": "P4/mmm", "property": "electric field gradients and quadrupole couplings", "method": {"name": "r²SCAN", "program": "our DFT code", "known_error": "In our tests on 74 crystals, 83 quadrupole couplings of various elements lay typically 10% from the measured ones, and within 25% four times in five, though small ones can be far off."}, "notes": ["The gradients are for atoms at rest. Vzz is the tensor's principal value of largest size. A coupling is the size of eQVzz/h, for the isotope's tabulated quadrupole moment Q (Stone, IAEA, INDC(NDS)-0833, 2021). A site's number counts its element's sites in the structure's order."], "caution": "Some of these results are doubtful; see the notes after them.", "structure": {"cell": {"a": 2.656, "c": 16.759}, "sites": [["Mo", "1a", 0, 0, 0], ["Ni", "1d", 0.5, 0.5, 0.5], ["Ni", "2h", 0.5, 0.5, 0.1092], ["Ni", "2h", 0.5, 0.5, 0.305], ["Zn", "2g", 0, 0, 0.208], ["Zn", "2g", 0, 0, 0.4026]], "relaxed_in": "r²SCAN", "starting_structure": "a calculated one from the Alexandria database"}, "values": {"sites": {"Mo": {"Vzz_1e21_V_per_m2": null}, "Ni1": {"Vzz_1e21_V_per_m2": 2.64, "asymmetry": 0.0, "isotope": "61Ni", "quadrupole_coupling_size_MHz": 10.4, "highest_NQR_line_MHz": 5.18}, "Ni2": {"Vzz_1e21_V_per_m2": 0.17, "asymmetry": 0.0, "isotope": "61Ni", "quadrupole_coupling_size_MHz": 0.682, "highest_NQR_line_MHz": 0.341}, "Ni3": {"Vzz_1e21_V_per_m2": 2.26, "asymmetry": 0.0, "isotope": "61Ni", "quadrupole_coupling_size_MHz": 8.84, "highest_NQR_line_MHz": 4.42}, "Zn1": {"Vzz_1e21_V_per_m2": -1.02, "asymmetry": 0.0, "Vzz_axis": "along c", "isotope": "67Zn", "quadrupole_coupling_size_MHz": 3.0, "highest_NQR_line_MHz": 0.901}, "Zn2": {"Vzz_1e21_V_per_m2": -1.71, "asymmetry": 0.0, "Vzz_axis": "along c", "isotope": "67Zn", "quadrupole_coupling_size_MHz": 5.06, "highest_NQR_line_MHz": 1.52}}}, "ground_state": {"method": "r²SCAN", "program": "our DFT code", "energy_above_hull_meV_per_atom": 11, "magnetic_order": "none"}, "notes_on_the_results": {"notes": ["In 10²¹ V/m², Vzz comes out as −0.24 (asymmetry 0.00) at Mo. That isn't given as a value, since it changes much with the k-points.", "The gradient at Ni1, Ni2 and Ni3 is less sure than the known error says. In our repeats of gradients over 0.3 × 10²¹ V/m² that passed our other checks, our DFT code's and VASP's sizes differed by over a quarter at 17 of 48 sites of Ni and 12 of 44 of Ir, against 4% of all others.", "At Ni1, Ni2 and Ni3, a coarser mesh of k-points may change the gradient by up to a quarter, or by 0.04 × 10²¹ V/m² where it is small."]}, "run_times": {"this_property": ["Our DFT code, r²SCAN single point with electric field gradients, 2 runs (10 atoms): 18 s (1,734 k-points) and 23 s (3,456 k-points) on 16 vCPUs (AMD EPYC)."]}}